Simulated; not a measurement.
{"formula": "C14H12MnNO3", "space_group": "P-1", "property": "relaxed structure and formation energy", "method": {"name": "r²SCAN+rVV10", "program": "dft", "known_error": "On molecular and organic crystals with hydrogen in our tests, none with a Hubbard U, it put 14 formation energies 0.1 eV per atom below their measured enthalpies, and made volumes 5% too small, on average. Its competing phases and elements may have used any of our builds. Put on one zero, their energies agreed within 0.13 meV per atom in nine of ten, but about one magnetic run in fifty ended in another state."}, "notes": ["The hull is built from a list of measured and predicted phases of these elements, in the same method. Most of those were relaxed by a learned potential and then loosely by DFT, which in a few left the potential's cell as it was.", "In our tests the cohesive energies of 22 transition metals missed by 0.4 eV per atom on average, and a compound carries its elements' errors in proportion.", "The formation energy leaves out zero-point energy, which matters with so much hydrogen.", "The cohesive energy is relative to free atoms, and not to free molecules.", "An organic compound can lie far above the hull and still keep, since its bonds change only over high barriers.", "The groups are judged by their atoms' distances, and leave out bonds to metals.", "A label such as H1 counts that element's sites, in the structure's order.", "The formation energy is relative to N₂ molecules, H₂ molecules, antiferromagnetic δ-Mn (lower in r²SCAN+rVV10 than its usual form), graphite and O₂ molecules.", "Our list of phases has no other structure of this formula, so none was compared.", "In a crystal of molecules, the gap in r²SCAN+rVV10 was typically 35 to 45% narrower than by G₀W₀ in our tests."], "structure": {"cell": {"a": 6.826, "b": 7.001, "c": 13.076, "alpha": 80.15, "beta": 81.41, "gamma": 89.2}, "sites": [["N", "2i", 0.2221, 0.2237, 0.1569], ["H", "2i", 0.0156, 0.059, 0.3618], ["H", "2i", 0.0653, 0.6085, 0.143], ["H", "2i", 0.096, 0.9595, 0.1391], ["H", "2i", 0.1331, 0.3281, 0.0088], ["H", "2i", 0.1621, 0.1607, 0.7113], ["H", "2i", 0.214, 0.7918, 0.4603], ["H", "2i", 0.2286, 0.9462, 0.2477], ["H", "2i", 0.3069, 0.4766, 0.0487], ["H", "2i", 0.3233, 0.1816, 0.5279], ["H", "2i", 0.3478, 0.491, 0.4043], ["H", "2i", 0.3584, 0.9726, 0.1191], ["H", "2i", 0.3837, 0.256, 0.0075], ["Mn", "2i", 0.2403, 0.6775, 0.7547], ["C", "2i", 0.0023, 0.7917, 0.6727], ["C", "2i", 0.0233, 0.4996, 0.2116], ["C", "2i", 0.0931, 0.3039, 0.2268], ["C", "2i", 0.0837, 0.4658, 0.6901], ["C", "2i", 0.0999, 0.6467, 0.6182], ["C", "2i", 0.1694, 0.2969, 0.6569], ["C", "2i", 0.1998, 0.6554, 0.5144], ["C", "2i", 0.2253, 0.014, 0.1667], ["C", "2i", 0.2626, 0.3273, 0.0498], ["C", "2i", 0.2441, 0.7852, 0.8668], ["C", "2i", 0.2591, 0.3095, 0.5551], ["C", "2i", 0.2738, 0.4878, 0.484], ["C", "2i", 0.4134, 0.4987, 0.7933], ["C", "2i", 0.4283, 0.8377, 0.6809], ["O", "2i", 0.2498, 0.8553, 0.9406], ["O", "2i", 0.4492, 0.0573, 0.3674], ["O", "2i", 0.4744, 0.6211, 0.1849]], "relaxed_in": "r²SCAN+rVV10", "before_relaxation": {"source": "a measured one from the Crystallography Open Database", "space_group": "P-1", "cell": {"a": 6.971, "b": 7.106, "c": 13.33, "alpha": 80.22, "beta": 81.62, "gamma": 88.18}, "sites": [["N", "2i", 0.2129, 0.2161, 0.1572], ["H", "2i", 0.0167, 0.0622, 0.3544], ["H", "2i", 0.0497, 0.5882, 0.152], ["H", "2i", 0.1043, 0.9619, 0.1484], ["H", "2i", 0.1297, 0.3135, 0.0195], ["H", "2i", 0.1717, 0.1944, 0.6998], ["H", "2i", 0.2064, 0.7865, 0.471], ["H", "2i", 0.2341, 0.9531, 0.2387], ["H", "2i", 0.2795, 0.4507, 0.0517], ["H", "2i", 0.3124, 0.2161, 0.5303], ["H", "2i", 0.328, 0.5081, 0.4168], ["H", "2i", 0.3355, 0.9717, 0.1218], ["H", "2i", 0.3547, 0.2566, 0.0129], ["Mn", "2i", 0.2397, 0.6852, 0.7526], ["C", "2i", 0.0022, 0.8004, 0.6748], ["C", "2i", 0.0156, 0.4882, 0.2141], ["C", "2i", 0.0858, 0.2948, 0.227], ["C", "2i", 0.0884, 0.4801, 0.6885], ["C", "2i", 0.0992, 0.6584, 0.6197], ["C", "2i", 0.1739, 0.3129, 0.6542], ["C", "2i", 0.1946, 0.6683, 0.5169], ["C", "2i", 0.2225, 0.0087, 0.1674], ["C", "2i", 0.247, 0.3175, 0.0517], ["C", "2i", 0.2467, 0.7962, 0.8624], ["C", "2i", 0.2586, 0.3273, 0.5546], ["C", "2i", 0.2685, 0.5041, 0.4859], ["C", "2i", 0.4135, 0.506, 0.7931], ["C", "2i", 0.4263, 0.8403, 0.678], ["O", "2i", 0.2539, 0.8671, 0.9332], ["O", "2i", 0.4549, 0.0607, 0.3697], ["O", "2i", 0.4764, 0.6102, 0.183]]}}, "values": {"formation_energy_eV_per_atom": -0.199, "energy_above_hull_meV_per_atom": 242, "cohesive_energy_eV_per_atom": 5.13, "band_gap_eV": 2.95, "gap_is_direct": false, "least_direct_gap_eV": 2.98, "density_g_per_cm3": 1.62, "volume_Å3_per_atom": 9.82, "magnetic_order": "none", "covalent_groups_of_non_metals_per_formula_unit": {"C11H12N": 1, "CO": 3}, "dimensions_of_bonding": 0, "is_polar": false, "nearest_neighbours_Å": {"H–C": 1.08, "C–O": 1.16, "N–C": 1.36, "C–C": 1.37, "Mn–C": 1.76}, "neighbours": {"N": "3 C (1 at 1.36 and 2 at 1.45 Å)", "H1, H2, H3, H4, H5, H6, H7, H8, H9, H10, H11 and H12": "1 C at 1.08 to 1.10 Å", "Mn": "8 C (3 at 1.76 to 1.77 and 5 at 2.15 to 2.26 Å)", "C1 and C2": "1 H at 1.08 Å, 2 C at 1.43 to 1.44 Å (C–C–C 108°) and 1 Mn at 2.15 Å", "C3": "1 N at 1.36 Å, 2 C at 1.43 Å and 1 Mn at 2.26 Å", "C4 and C5": "3 C at 1.42 to 1.44 Å and 1 Mn at 2.19 Å", "C6, C7, C11 and C12": "1 H at 1.08 Å and 2 C at 1.37 to 1.42 Å (C–C–C 119 to 122°)", "C8 and C9": "3 H at 1.09 to 1.10 Å and 1 N at 1.45 Å", "C10, C13 and C14": "1 O at 1.16 Å and 1 Mn at 1.76 to 1.77 Å (O–C–Mn 177 to 180°)", "O1, O2 and O3": "1 C at 1.16 Å"}, "lowest_mixture_of_other_formulas": [{"formula": "C", "share_of_atoms": 0.403}, {"formula": "CH4", "space_group": "I-43m", "share_of_atoms": 0.242, "formation_energy_eV_per_atom": -0.258, "structure_is_from": "the Materials Project"}, {"formula": "NH3·H2O", "space_group": "Pbca", "share_of_atoms": 0.226, "formation_energy_eV_per_atom": -0.675}, {"formula": "MnO(OH)", "space_group": "P2_1/c", "share_of_atoms": 0.129, "formation_energy_eV_per_atom": -1.754, "structure_is_from": "the Materials Project"}], "energy_above_that_mixture_meV_per_atom": 242}, "measured": ["Measured at 193 K: a = 6.971 Å, b = 7.106 Å, c = 13.330 Å, α = 80.22°, β = 81.62° and γ = 88.18° (Organometallics, 2005; COD 4060346). The relaxed volume is 5.4% smaller. In the measured cell, the relaxed fractional coordinates put every atom but H within 0.13 Å of its measured place, and every H within 0.27 Å. A measured place of H is often rough, above all where it was found with X-rays, which hardly see H and put it too near the atom that it is bonded to."], "notes_on_the_results": {"notes": ["DFT reaches this structure both by itself and after a learned potential has taken the relaxation's first steps. No distortion of lower symmetry was looked for, except any that an order of spins or orbitals brings, so the crystal may be unstable against one.", "Its volume ends 5% smaller than in the measured structure from which it began. The calculation leaves out thermal and zero-point expansion.", "The strongest bonds, judged by their lengths, form separate MnC₁₄O₃NH₁₂ groups, and the shortest contact between those is H–H at 2.38 Å. Between atoms other than H it is C–O at 3.16 Å.", "No moments survive from a start with parallel spins.", "The band gap is indirect, from a point near k = (0.11, −0.22, 0.42) to the zone-boundary point k = (0.5, 0, 0.5). The least direct gap lies at a point near k = (0.2, −0.07, 0.49). Here k is in the reciprocal axes of the conventional cell."]}, "run_times": {"relaxation_and_ground_state": ["The learned potential PET-OMat, first guess at the structure, which DFT may not use (62 atoms): 34 s on 4 vCPUs (AMD EPYC).", "r²SCAN+rVV10 single point, 2 runs (62 atoms, 18 k-points, spin-polarised): 26 to 32 s each on 16 vCPUs (Intel Xeon).", "r²SCAN+rVV10 relaxation, 5 runs (62 atoms): from 16 s (18 k-points, 2 steps) to 90 s (18 k-points, 14 steps) on 16 vCPUs (Intel Xeon), summing to 4.0 min.", "r²SCAN+rVV10 single point with band energies, 3 runs (62 atoms, 18 k-points): from 20 s (bands at 15 k-points) to 59 s (bands at 57 k-points) on 16 vCPUs (Intel Xeon), summing to 2.1 min.", "Together these used 1.9 vCPU-hours."]}}